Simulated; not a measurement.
{"formula": "GaAlAs2", "space_group": "R3m", "property": "point defect", "of": {"defect": "C on As's site", "site": ["As", "3a", 0, 0, 0.125]}, "method": {"name": "r²SCAN supercell at one k-point, searched from several starting structures in PBEsol, corrected for its size, and set against HSE06's band edges", "program": "VASP 6.6.1, with our DFT code for the band edges and the permittivity, and pydefect 0.10.1 for the correction", "known_error": "Twenty-four acceptors' levels were 0.26 eV from measured ones on average, and mostly too deep; formation energies were 0.5 eV off for Schottky and Frenkel pairs, nearly all in halides, and a like calculation of neutral oxygen vacancies was 0.8 eV off."}, "notes": ["Charges from +1 to −1 were calculated, in a supercell of 48 atoms whose images lie 10.6 Å apart. There, at one mean-value k-point, away from Γ, VASP relaxed nine defect structures with PBEsol, and then, with r²SCAN, the best at each charge that the defect held. A relaxation stops, often at its first step in the second functional, once it is predicted to gain under 4 meV more in the first or 8 meV in the second, and that gain is counted. One that runs out of steps may have up to 50 meV left. The size correction (after Kumagai and Oba) uses a static permittivity of 11.7 to 11.8 by axis. Of two sites it is on the one that is lowest at a charge of −1, by 0.40 eV in PBEsol. Its other charges were started only there, and on another site its levels may differ.", "Only the nearest neighbours are listed, so longer bonds may be left out.", "The remaining notes are on the crystal's structure and ground state.", "The gap in r²SCAN is typically 20 to 30% too narrow, by our tests."], "caution": "Some of these results are doubtful; see the notes after them.", "structure": {"cell": {"a": 4.012, "c": 19.652}, "sites": [["Ga", "3a", 0, 0, 0], ["Al", "3a", 0, 0, 0.4995], ["As", "3a", 0, 0, 0.125], ["As", "3a", 0, 0, 0.6247]], "relaxed_in": "r²SCAN", "starting_structure": "a calculated one from the Materials Project"}, "values": {"host_band_gap_eV": 1.72, "stable_charges": [0, -1], "transition_levels": [{"charges": "0/-1", "above_valence_band_eV": 0.04, "below_conduction_band_eV": 1.67, "kind": "shallow acceptor"}], "formation_energy_with_fermi_level_at_valence_band_top_eV": {"0": 1.91, "-1": 1.95}, "formation_energy_with_fermi_level_in_mid_gap_eV": 1.09, "growth_for_these_energies": {"favours_the_defect": "most", "chemical_potentials_from_elements_at_0_K_eV": {"C": 0.0, "As": -0.87}, "in_equilibrium_with": ["elemental C", "solid GaAs from the Materials Project", "solid Al₄C₃ from the Materials Project"]}}, "ground_state": {"method": "r²SCAN", "program": "our DFT code", "energy_above_hull_meV_per_atom": 3, "magnetic_order": "none"}, "notes_on_the_results": {"notes": ["Aligned by the mean electrostatic potential, HSE06's valence-band top lies 0.20 eV below r²SCAN's, and its conduction-band bottom 0.19 eV above r²SCAN's, whose gap is 1.32 eV with the supercell's settings. Unless it is said below, a deep level stays put while those edges move, so its depth changes by that edge's shift.", "The level (0/−1) is shallow: no deeper state of its hole was found by a search that began in PBEsol, and a hydrogen-like model with a calculated band mass of 0.43 free-electron masses binds it by roughly 0.042 eV.", "At a charge of −1, it has 3 Al at 2.02 Å and 1 Ga at 2.05 Å, where As had 3 Al at 2.45 Å and 1 Ga at 2.46 Å.", "These energies put the crystal 3 meV per atom above its competing phases of other formulas, which is within the functional's error, so it is taken as level with them, which narrows the chemical potentials' range or fixes them.", "With the Fermi level at the valence-band top, the formation energy is 3.68 eV at a charge of +1. By these runs that charge is never stable, and in a larger cell the defect may not keep it."]}, "run_times": {"this_property": ["Our DFT code, r²SCAN single point (4 atoms, 108 k-points): 4 s on 4 vCPUs (AMD EPYC).", "Our DFT code, HSE06 single point with band energies (4 atoms, 196 k-points, bands at 1 k-point): 27 s on 16 vCPUs (AMD EPYC).", "Our DFT code, r²SCAN single point with band energies (4 atoms, 196 k-points, bands at 4 k-points): 8 s on 4 vCPUs (AMD EPYC).", "Our DFT code, r²SCAN DFPT Γ-point phonons, permittivity and Born charges with their ground state (4 atoms, 256 k-points, 864-point k-mesh for the density and further k-points of its own for the field's response): 47 s on 4 vCPUs (AMD EPYC 9R45).", "pydefect, finite-size charge corrections, 8 runs: 2 to 3 s each on 4 vCPUs, summing to 18 s.", "Its runs, timed or not, include those on the perfect crystal, and any on an element, but not those behind its hull of competing phases."]}}